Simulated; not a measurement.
{"formula": "K2LiAlP2", "space_group": "Ibam", "property": "band gap", "method": {"name": "HSE06, without phonons or spin–orbit coupling, but for the values that name the coupling", "program": "dft", "known_error": "In our tests on 150 semiconductors to which it gave 1 to 4 eV, HSE06 missed the measured gap by 0.3 eV on average, and was up to about 1 eV too narrow in ionic ones."}, "notes": ["HSE06's band edges were sought on its k-mesh, at points where the ground state's bands lie at or near their edges, and where its own levels pointed to a narrower gap. So a place that symmetry doesn't fix is usually taken from those bands, and is only rough.", "Coordinates of k are in the reciprocal axes of the conventional cell."], "values": {"band_gap_eV": 2.64, "gap_type": "indirect", "valence_top_at": "near k = (0.47, 0, 0)", "conduction_bottom_at": "near k = (0, 1, 0.34)", "least_direct_gap_eV": 2.98, "least_direct_gap_at": "Γ", "band_gap_with_spin_orbit_eV": 2.64}, "structure": {"cell": {"a": 6.145, "b": 14.741, "c": 6.092}, "sites": [["K", "8j", 0.2265, 0.1741, 0], ["Li", "4a", 0, 0, 0.25], ["Al", "4b", 0.5, 0, 0.25], ["P", "8j", 0.2207, 0.4114, 0]], "relaxed_in": "r²SCAN", "starting_structure": "a calculated one from the Materials Project"}, "ground_state": {"method": "r²SCAN", "program": "dft", "energy_above_hull_meV_per_atom": 0, "band_gap_eV": 2.28, "magnetic_order": "none"}, "notes_on_the_results": {"notes": ["Spin–orbit coupling doesn't change the gap in r²SCAN on this structure, and so is taken not to change HSE06's."]}, "run_times": {"this_property": ["HSE06 single point with band energies (12 atoms, 32 k-points, bands at 11 k-points): 23 s on 16 vCPUs (AMD EPYC).", "r²SCAN+SOC single point with band energies (12 atoms, 32 k-points, with a search for the band edges over many further k-points): 10 s on 16 vCPUs (AMD EPYC).", "Together these used 8.8 vCPU-minutes.", "Of these, the runs added for a study of the band edges with spin–orbit coupling (methods run: r²SCAN+SOC) used 2.7 vCPU-minutes.", "A calculation may also rest on runs that weren't added for it."]}}